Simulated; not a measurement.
{"formula": "BaCuP", "space_group": "P-6m2", "property": "electronic permittivity and Born charges", "method": {"name": "HSE06 perturbation theory, with the ions held, on the structure from r²SCAN", "program": "dft", "known_error": "In our tests of HSE06 on 19 crystals without moments, the electronic permittivity was typically 2% from the measured one, and at worst 35% too low."}, "notes": ["The indices and the reflectance, at normal incidence, hold well below the gap and above the vibrations, and the polarisability is by Clausius and Mossotti's relation. A single permittivity is a mean over directions, and the single index and the reflectance follow from the mean electronic permittivity. The principal indices are listed lowest first, and the birefringence is their spread.", "Tensors have x along a and y in the plane of a and b, and a Born tensor is that of the atom at its site's listed position, with a row for each direction of the field.", "The structure's stability wasn't tested in HSE06."], "caution": "Some of these results are doubtful; see the notes after them.", "values": {"electronic_permittivity": 9.69, "refractive_index": 3.11, "principal_refractive_indices": [2.875, 3.225, 3.225], "birefringence": 0.35, "reflectance_below_the_gap": 0.264, "electronic_polarisability_Å3_per_formula_unit": 12.4, "electronic_permittivity_tensor": [[10.4, 0, 0], [0, 10.4, 0], [0, 0, 8.27]], "born_charges_e": [{"site": "Ba", "mean": 2.68, "tensor": [[2.22, 0, 0], [0, 2.22, 0], [0, 0, 3.6]]}, {"site": "Cu", "mean": 0.31, "tensor": [[0.79, 0, 0], [0, 0.79, 0], [0, 0, -0.66]]}, {"site": "P", "mean": -2.98, "tensor": [[-3.0, 0, 0], [0, -3.0, 0], [0, 0, -2.95]]}]}, "structure": {"cell": {"a": 4.176, "c": 4.614}, "sites": [["Ba", "1a", 0, 0, 0], ["Cu", "1d", "1/3", "2/3", 0.5], ["P", "1f", "2/3", "1/3", 0.5]], "relaxed_in": "r²SCAN", "starting_structure": "a calculated one from the Open Quantum Materials Database"}, "ground_state": {"method": "r²SCAN", "program": "dft", "energy_above_hull_meV_per_atom": 0, "magnetic_order": "none"}, "notes_on_the_results": {"notes": ["Where the gap without exact exchange is narrow or closed, as it is here, HSE06's electronic permittivity can be far off.", "The remaining notes are on the crystal's structure and ground state.", "In r²SCAN, a gap as narrow as this crystal's is often half the real one, or less."]}, "run_times": {"this_property": ["HSE06 single point (3 atoms, 135 k-points): 6 s on 16 vCPUs (AMD EPYC).", "HSE06 DFPT permittivity and Born charges with their ground state (3 atoms, 135 k-points, 240-point k-mesh for the field's response in a reduced basis, 4,992-point k-mesh for the sum of the electric susceptibility, 3×3×3 k-mesh for the exact exchange in that response): 5.2 min on 16 vCPUs (AMD EPYC).", "Together these used 85 vCPU-minutes."]}}